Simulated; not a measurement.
{"formula": "Cs2CrCl4", "space_group": "I4/mmm", "property": "surface energy and work function", "of": {"face": "(0 0 1)", "termination": "CsCl, with CrCl2 at 2.41 Å beneath it as cut"}, "method": {"name": "r²SCAN+rVV10 on a slab", "program": "dft", "known_error": "In our r²SCAN tests on four faces of Fe and Ni, work functions were 0.25 to 1.0 eV too low, and Fe's mean surface energy matched measurement; other magnets' are untested."}, "notes": ["The slab was started in the crystal's magnetic order, and no other was tried at the face.", "The surface stress is rough: in our test on one face of a metal, it went from 0.8 to 1.9 N/m with the mesh and the thickness.", "The moments are sizes, for each element's outermost atoms, however deep those lie. Each is within a sphere whose radius is about 0.4 of its atom's shortest bond, so a change in that bond at the face changes the value by that alone.", "The cut breaks 7.8 Cs–Cl (3.46 Å) bonds per nm², for the two new faces together.", "In r²SCAN+U+rVV10 (U = 1 eV on Cr) the crystal is a metal. Here it's relaxed and cut without the U, which our slabs keep only for closed shells, or for magnets with a clear gap. The slab's d or f electrons may still have settled in other orbitals than the crystal's, which isn't checked directly.", "The slab's atoms weren't shaken in DFT, so any distortion that orders the orbitals at the face may have been missed. In our tests with a U on six faces whose ions have a choice of orbitals, shaking lowered two surface energies, by 12 and 23%.", "The slab is bare and stoichiometric. A learned potential (PET-OMat) chose its cut and starting positions, from which r²SCAN+rVV10 relaxed it. A reconstruction may have been missed, and no other thickness was tried.", "The remaining notes are on the crystal's structure and ground state.", "A real form can lie above another if it is made at high pressure or temperature. DFT can also misrank two forms, as r²SCAN puts rutile above anatase, and hcp Co above bcc.", "Without a U, r²SCAN+rVV10 can turn an insulating oxide or halide with moments into a metal.", "r²SCAN+rVV10 can give a metal moments that are too large, or that the real one lacks, and can choose the wrong order."], "caution": "Some of these results are doubtful; see the notes after them.", "structure": {"cell": {"a": 5.069, "c": 16.549}, "sites": [["Cs", "4e", 0, 0, 0.3566], ["Cr", "2a", 0, 0, 0], ["Cl", "4c", 0, 0.5, 0], ["Cl", "4e", 0, 0, 0.1473]], "relaxed_in": "r²SCAN+rVV10", "starting_structure": "a calculated one from the Materials Project", "slab": {"atoms": 14, "thickness_A": 16.5, "surface_cell": {"a": 5.07, "b": 5.07, "gamma": 90.0}}}, "values": {"surface_energy_J_per_m2": 0.14, "work_function_eV": 2.54, "tensile_surface_stress_averaged_over_directions_N_per_m": 0.0, "outer_atoms_move_out_from_slab_middle_A": {"Cs": -0.03, "Cl": 0.0}, "moment_within_spheres_of_topmost_atoms_μB": {"Cr": 3.48}, "their_moment_within_spheres_in_the_crystal_μB": {"Cr": 3.49}}, "ground_state": {"method": "r²SCAN+rVV10", "program": "dft", "energy_above_hull_meV_per_atom": 9, "magnetic_order": "ferromagnetic", "kind_of_order_is_decided_in_this_method": false}, "notes_on_the_results": {"notes": ["The atoms of so soft a crystal can stay where the learned potential left them, with forces under the limit, so the outer atoms' moves are unsure.", "The remaining notes are on the crystal's structure and ground state.", "The crystal lies 9 meV per atom above another structure of this formula, one built by analogy with a form of Rb₂CrCl₄, in space group Cmce.", "The magnetic order is undecided, since the lowest states are too close to rank with confidence.", "The Cr ions lie on a symmetry axis and, by a rough count from the net moment, may have their d level partly filled, and no run started from a Jahn–Teller distortion that alternates from ion to ion. So r²SCAN+rVV10 could have missed a gap that needs such a distortion, or an order of the orbitals or charges."]}, "run_times": {"this_property": ["The learned potential PET-OMat, first guess at the structure, which DFT may not use (7 atoms): 7 s on 4 vCPUs (Intel Xeon).", "The learned potential PET-OMat, screening and relaxations of candidate slabs, 3 runs (at most 96 atoms): from 52 s (1 face) to 2.1 min (13 faces) on 16 vCPUs (Intel Xeon), summing to 4.1 min.", "r²SCAN+rVV10 relaxation in a fixed cell, 3 runs (spin-polarised, cell with vacuum): from 24 s (14 atoms, 64 k-points, 3 steps) to 4.5 min (42 atoms, 16 k-points, 5 steps) on 16 vCPUs (Intel Xeon), summing to 6.1 min.", "r²SCAN+rVV10 single point, 6 runs (spin-polarised): from 15 s (14 atoms, 121 k-points, cell with vacuum) to 4.2 min (42 atoms, 36 k-points, cell with vacuum) on 16 vCPUs (Intel Xeon), summing to 10 min.", "r²SCAN+rVV10 single point with band energies, 2 runs (spin-polarised, cell with vacuum): 2.9 min (21 atoms, 64 k-points, bands at 15 k-points) and 5.3 min (42 atoms, 36 k-points, bands at 14 k-points) on 16 vCPUs (Intel Xeon).", "Together these used 7.6 vCPU-hours.", "These runs were for 3 cuts of its faces together."]}}